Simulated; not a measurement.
{"series": "Ta on Si's site in different crystals, at a charge of +1, as a scatterer of heat", "what_changes": "the host, in order of its own conductivity", "about": "These values are gathered from the members' own records, and the series may have further members that aren't given here. A pair of members is compared in the methods that have both. The methods disagree on it if two put it in opposite orders, each by more than any stated margin, and it's otherwise too close to tell if one is within that margin. Signs are counted likewise. A percentage is null where the mean size is within the margin. Agreement between methods doesn't show that they're right.", "quantities": [{"quantity": "the thermal resistivity that 1e20 defects per cm³ add at 300 K, in m K/kW", "methods_and_checks": ["Each value is from VASP's force constants in that method, our T-matrix for one defect, and phono3py's Boltzmann equation, with our own sum over the three lowest branches. HSE06 and PBEsol take part of their force constants from r²SCAN, so the three aren't independent. Scattering by free carriers is left out, and for dopants that give them the measured added resistivity is typically four times r²SCAN's. For other impurities r²SCAN's is typically off by a factor of 1.6, either way. Both missed our pass mark of 1.5. Defects nearly always lower the conductivity, so the tally of signs says little here."], "members": [{"member": "ordered SiGe", "r²SCAN": 21.9, "HSE06": 20.8, "PBEsol": 24.5}, {"member": "Si", "note": "In r²SCAN the guest has moved 0.8 Å off the site of the Si that it replaces, so it isn't a plain substitution.", "r²SCAN": 17.2, "HSE06": 16.7, "PBEsol": 19.3}, {"member": "β-Si3N4", "note": "Our conductivity of pure β-Si3N4 is 1.5 to 2 times the measured one.", "r²SCAN": 10.5, "HSE06": 10.5, "PBEsol": 12.0}, {"member": "4H-SiC", "note": "It's at 2a (0, 0, 0).", "r²SCAN": 5.74, "HSE06": 5.62, "PBEsol": 6.08}, {"member": "3C-SiC", "r²SCAN": 4.75, "HSE06": 4.66, "PBEsol": 5.05}], "agreement": {"all methods": {"on_each_member's_sign": {"agree": 5, "disagree": 0}, "on_each_pair's_order": {"agree": 10, "disagree": 0}}, "HSE06 against r²SCAN": {"on_each_member's_sign": {"agree": 5, "disagree": 0}, "on_each_pair's_order": {"agree": 10, "disagree": 0}, "mean_difference": -0.362, "mean_absolute_difference_as_percent_of_the_mean_size": 3.0, "mean_absolute_difference_in_changes_between_members_as_percent_of_their_mean_size": 5.7}, "PBEsol against r²SCAN": {"on_each_member's_sign": {"agree": 5, "disagree": 0}, "on_each_pair's_order": {"agree": 10, "disagree": 0}, "mean_difference": 1.37, "mean_absolute_difference_as_percent_of_the_mean_size": 11.4, "mean_absolute_difference_in_changes_between_members_as_percent_of_their_mean_size": 13.9}}}, {"quantity": "the fall in the conductivity, as a mean over directions, at 300 K with 1e20 defects per cm³, in per cent", "methods_and_checks": ["Each value is from VASP's force constants in that method, our T-matrix for one defect, and phono3py's Boltzmann equation, with our own sum over the three lowest branches. HSE06 and PBEsol take part of their force constants from r²SCAN, so the three aren't independent. Scattering by free carriers is left out, and for dopants that give them the measured added resistivity is typically four times r²SCAN's. For other impurities r²SCAN's is typically off by a factor of 1.6, either way. Both missed our pass mark of 1.5. Defects nearly always lower the conductivity, so the tally of signs says little here."], "members": [{"member": "ordered SiGe", "r²SCAN": 73.7, "HSE06": 73.5, "PBEsol": 72.5}, {"member": "Si", "note": "In r²SCAN the guest has moved 0.8 Å off the site of the Si that it replaces, so it isn't a plain substitution.", "r²SCAN": 73.2, "HSE06": 73.6, "PBEsol": 71.0}, {"member": "β-Si3N4", "note": "Our conductivity of pure β-Si3N4 is 1.5 to 2 times the measured one.", "r²SCAN": 68.6, "HSE06": 68.5, "PBEsol": 66.4}, {"member": "4H-SiC", "note": "It's at 2a (0, 0, 0).", "r²SCAN": 70.3, "HSE06": 71.8, "PBEsol": 71.6}, {"member": "3C-SiC", "r²SCAN": 69.4, "HSE06": 70.7, "PBEsol": 70.0}], "agreement": {"margin": 1.0, "all methods": {"on_each_member's_sign": {"agree": 5, "disagree": 0}, "on_each_pair's_order": {"agree": 4, "disagree": 0, "too_close_to_tell": 6}}, "HSE06 against r²SCAN": {"on_each_member's_sign": {"agree": 5, "disagree": 0}, "on_each_pair's_order": {"agree": 7, "disagree": 0, "too_close_to_tell": 3}, "mean_difference": 0.58, "mean_absolute_difference_as_percent_of_the_mean_size": 1.0, "mean_absolute_difference_in_changes_between_members_as_percent_of_their_mean_size": 34.3}, "PBEsol against r²SCAN": {"on_each_member's_sign": {"agree": 5, "disagree": 0}, "on_each_pair's_order": {"agree": 4, "disagree": 0, "too_close_to_tell": 6}, "mean_difference": -0.74, "mean_absolute_difference_as_percent_of_the_mean_size": 2.1, "mean_absolute_difference_in_changes_between_members_as_percent_of_their_mean_size": 70.0}}}, {"quantity": "the guest's mean stiffness against being moved alone, as a change in per cent from that of the atom that it replaces", "methods_and_checks": ["Each value is from VASP's force constants in that method, our T-matrix for one defect, and phono3py's Boltzmann equation, with our own sum over the three lowest branches. HSE06 and PBEsol take part of their force constants from r²SCAN, so the three aren't independent. Scattering by free carriers is left out, and for dopants that give them the measured added resistivity is typically four times r²SCAN's. For other impurities r²SCAN's is typically off by a factor of 1.6, either way. Both missed our pass mark of 1.5."], "members": [{"member": "ordered SiGe", "r²SCAN": 11.0, "HSE06": 5.0, "PBEsol": 13.0}, {"member": "Si", "note": "In r²SCAN the guest has moved 0.8 Å off the site of the Si that it replaces, so it isn't a plain substitution.", "r²SCAN": 10.0, "HSE06": 9.0, "PBEsol": 11.0}, {"member": "β-Si3N4", "note": "Our conductivity of pure β-Si3N4 is 1.5 to 2 times the measured one.", "r²SCAN": 23.0, "HSE06": 24.0, "PBEsol": 24.0}, {"member": "4H-SiC", "note": "It's at 2a (0, 0, 0).", "r²SCAN": 28.0, "HSE06": 27.0, "PBEsol": 28.0}, {"member": "3C-SiC", "r²SCAN": 30.0, "HSE06": 29.0, "PBEsol": 31.0}], "agreement": {"margin": 2.0, "all methods": {"on_each_member's_sign": {"agree": 5, "disagree": 0}, "on_each_pair's_order": {"agree": 8, "disagree": 0, "too_close_to_tell": 2}}, "HSE06 against r²SCAN": {"on_each_member's_sign": {"agree": 5, "disagree": 0}, "on_each_pair's_order": {"agree": 8, "disagree": 0, "too_close_to_tell": 2}, "mean_difference": -1.6, "mean_absolute_difference_as_percent_of_the_mean_size": 9.8, "mean_absolute_difference_in_changes_between_members_as_percent_of_their_mean_size": 24.6}, "PBEsol against r²SCAN": {"on_each_member's_sign": {"agree": 5, "disagree": 0}, "on_each_pair's_order": {"agree": 8, "disagree": 0, "too_close_to_tell": 2}, "mean_difference": 1.0, "mean_absolute_difference_as_percent_of_the_mean_size": 4.9, "mean_absolute_difference_in_changes_between_members_as_percent_of_their_mean_size": 7.0}}}]}